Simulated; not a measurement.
{"formula": "CuGe2P3", "space_group": "Cc", "property": "Bader charges", "method": {"name": "r²SCAN, with Bader's analysis of the density", "program": "our DFT code", "known_error": "In our tests on over 100 crystals, our DFT code's and VASP's mean charges of an element differed by 0.01 e in the median, and by about 0.3 e at most, in perchlorates, where our DFT code's match a calculation with all the electrons."}, "notes": ["A Bader charge is not an oxidation state: in a salt it's usually smaller, and in an alloy it also counts how the atoms share the space.", "Our own script averages the atoms' charges, and gives any maximum of the density on a bond between two like atoms of a non-metal or metalloid to those atoms."], "caution": "The crystal's structure or ground state is in some doubt; see the notes after the results.", "structure": {"cell": {"a": 6.535, "b": 11.348, "c": 6.549, "beta": 109.2}, "sites": [["Cu", "4a", 0, 0.0843, 0], ["Ge", "4a", 0.0035, 0.2477, 0.4945], ["Ge", "4a", 0.4824, 0.0823, 0.493], ["P", "4a", 0.1103, 0.078, 0.3638], ["P", "4a", 0.1195, 0.2469, 0.8781], ["P", "4a", 0.1354, 0.4179, 0.3748]], "relaxed_in": "r²SCAN", "starting_structure": "a calculated one from the Alexandria database"}, "values": {"mean_charges_e": {"Cu": 0.27, "Ge": 0.72, "P": -0.57}, "mean_basin_volumes_Å3": {"Cu": 14.2, "Ge": 16.7, "P": 22.4}}, "ground_state": {"method": "r²SCAN", "program": "our DFT code", "energy_above_hull_meV_per_atom": 0, "magnetic_order": "none"}, "notes_on_the_results": {"notes": ["The remaining notes are on the crystal's structure and ground state.", "In r²SCAN, a gap as narrow as this crystal's is often half the real one, or less."]}, "run_times": {"this_property": ["Our DFT code, r²SCAN single point with Bader charges (12 atoms, 192 k-points): 37 s on 4 vCPUs (AMD EPYC)."]}}